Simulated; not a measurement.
{"formula": "TlMn2InBr8", "space_group": "C2/m", "property": "relaxed structure and formation energy", "method": {"name": "r²SCAN+U+rVV10 (U = 1.7 eV on Mn)", "program": "our DFT code", "known_error": "On oxides and halides with a U in our tests, it missed measured formation enthalpies by 0.03 eV per atom and volumes by 2% on average. Its competing phases and elements may have used any of our builds. Put on one zero, their energies agreed within 0.13 meV per atom in nine of ten, but about one magnetic run in fifty ended in another state."}, "notes": ["A learned potential took the relaxation's first steps, and DFT finished it. No distortion of lower symmetry was looked for, except any that an order of spins or orbitals brings, so the crystal may be unstable against one.", "The values with spin–orbit coupling rest on a further run, with no atom moved and the spins started along c. All the others leave it out. In our tests on six compounds, our DFT code and VASP differed by 0.01 eV per atom on average in the coupling's effect on the formation energy.", "The hull is built from a list of measured and predicted phases of these elements, in the same method. Most of those were relaxed by a learned potential and then loosely by DFT, which in a few left the potential's cell as it was.", "The energies of the metals with a U, and of O₂, F₂ and Cl₂, each have a shift that is fitted to measured formation enthalpies.", "A label such as Br1 counts that element's sites, in the structure's order.", "Our list of phases has no other structure of this formula, so none was compared.", "Its gap is called direct or indirect in the zone of the magnetic cell, which is twice as large as the crystal's primitive cell and folds its bands.", "In our tests on five chlorides and bromides, the gap in r²SCAN with a U was up to 1.5 eV too narrow.", "r²SCAN+U+rVV10 can choose the wrong magnetic order, or give one to a crystal that really has none."], "values": {"formation_energy_eV_per_atom": -1.039, "energy_above_hull_meV_per_atom": 95, "band_gap_eV": 2.43, "gap_is_direct": false, "least_direct_gap_eV": 2.44, "density_g_per_cm3": 4.66, "volume_Å3_per_atom": 31.74, "magnetic_order": "antiferromagnetic", "kind_of_order_is_decided_in_this_method": true, "net_moment_μB_per_formula_unit": 0.0, "formation_energy_with_spin_orbit_eV_per_atom": -1.02, "band_gap_with_spin_orbit_eV": 2.37, "dimensions_of_bonding": 3, "is_polar": false, "nearest_neighbours_Å": {"Mn–Br": 2.43, "In–Br": 2.65, "Tl–Br": 3.36}, "neighbours": {"Tl": "6 Br (4 at 3.36 and 2 at 3.38 Å)", "Mn": "4 Br (1 at 2.43, 1 at 2.54 and 2 at 2.58 Å) [MnBr₄ tetrahedron, angles 98 to 129°]", "In": "6 Br (2 at 2.65 and 4 at 2.71 Å) [InBr₆ octahedron, angles 87 to 93°]", "Br1": "1 Mn at 2.54 Å and 1 In at 2.65 Å (Mn–Br–In 113°)", "Br2": "1 Mn at 2.43 Å and 1 Tl at 3.38 Å (Mn–Br–Tl 121°)", "Br3": "1 Mn at 2.58 Å, 1 In at 2.71 Å (Mn–Br–In 122°) and 1 Tl at 3.36 Å"}, "lowest_mixture_of_other_formulas": [{"formula": "TlMnBr3", "space_group": "Pnma", "share_of_atoms": 0.417, "formation_energy_eV_per_atom": -1.159, "structure_is_by_analogy": true}, {"formula": "InBr3", "space_group": "C2/m", "share_of_atoms": 0.333, "formation_energy_eV_per_atom": -1.007, "structure_is_from": "the Materials Project"}, {"formula": "MnBr2", "space_group": "P-3m1", "share_of_atoms": 0.25, "formation_energy_eV_per_atom": -1.259, "structure_is_from": "the Materials Project"}], "energy_above_that_mixture_meV_per_atom": 95}, "structure": {"cell": {"a": 10.701, "b": 7.624, "c": 9.412, "beta": 97.26}, "sites": [["Tl", "2a", 0, 0, 0], ["Mn", "4i", 0.3779, 0, 0.7249], ["In", "2c", 0, 0, 0.5], ["Br", "4i", 0.2452, 0, 0.4817], ["Br", "4i", 0.3094, 0, 0.961], ["Br", "8j", 0.0341, 0.244, 0.7105]], "relaxed_in": "r²SCAN+U+rVV10 (U = 1.7 eV on Mn)", "before_relaxation": {"source": "a calculated one from the Alexandria database", "space_group": "C2/m", "cell": {"a": 11.129, "b": 7.786, "c": 9.782, "beta": 93.22}, "sites": [["Tl", "2a", 0, 0, 0], ["Mn", "4i", 0.3666, 0, 0.7143], ["In", "2c", 0, 0, 0.5], ["Br", "4i", 0.2424, 0, 0.4918], ["Br", "4i", 0.2957, 0, 0.9421], ["Br", "8j", 0.0131, 0.2444, 0.7045]]}}, "notes_on_the_results": {"notes": ["Through its 6 Br, Tl shares edges with 2 In, and corners with 6 Mn. Through its 4 Br, Mn shares corners with 3 Tl and 3 In. Through its 6 Br, In shares edges with 2 Tl, and corners with 6 Mn.", "The formation energy is relative to hcp Tl, Mn's fitted energy, fcc In and solid Br₂.", "Occupations of the d shells' natural orbitals, out of 1 for each spin, with U = 1.7 eV on Mn: Mn, majority 1.00 × 4, 0.99 and minority 0.08, 0.07 × 2, 0.03 × 2."]}, "run_times": {"relaxation_and_ground_state": ["The learned potential PET-OMat, first guess at the structure, which DFT may not use (12 atoms): 10 s on 4 vCPUs (Intel Xeon).", "Our DFT code, r²SCAN+U+rVV10 single point, 6 runs (12 atoms, spin-polarised): from 16 s to 20 s (both of those: 30 k-points, light settings) on 4 vCPUs (Intel Xeon), summing to 1.8 min.", "Our DFT code, r²SCAN+U+rVV10 single point, 17 runs (spin-polarised, light settings): from 7 s to 16 s (both of those: 24 atoms, 18 k-points) on 16 vCPUs, summing to 2.9 min.", "Our DFT code, r²SCAN+U+rVV10 relaxation, 6 runs (spin-polarised): from 9 s (12 atoms, 30 k-points, 2 steps) to 34 s (24 atoms, 64 k-points, 2 steps) on 16 vCPUs (Intel Xeon), summing to 2.0 min.", "Our DFT code, r²SCAN+U+rVV10 single point with band energies, 4 runs (24 atoms, spin-polarised): from 15 s (12 k-points, bands at 15 k-points) to 73 s (64 k-points, bands at 69 k-points) on 16 vCPUs (Intel Xeon), summing to 3.2 min.", "Our DFT code, r²SCAN+U+rVV10+SOC single point with band energies (24 atoms, 12 k-points, bands at 15 k-points): 60 s on 16 vCPUs (Intel Xeon).", "Together these used 2.6 vCPU-hours."]}}